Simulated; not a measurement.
{"formula": "CePaTi2O8", "space_group": "I-4", "property": "effective masses", "method": {"name": "r²SCAN without spin–orbit coupling or phonons, as the bare bands' conductivity masses, averaged over each edge's carriers at 300 K", "program": "The DFT code and BoltzTraP2 26.3.1", "known_error": "Our tests don't cover masses that fail their checks, or that are from a gap under 0.1 eV."}, "notes": ["Carrier masses, by BoltzTraP2 on the DFT code's bands in r²SCAN without spin–orbit coupling, whose gap is 0.06 eV. They are averaged over the carriers in all of a band edge's valleys at 300 K, with one relaxation time. Below, k is in the reciprocal axes of the conventional cell. The figures in these notes are only a guide, and aren't given as values.", "Values are capped at 50 mₑ. A heavier mass is only rough, and the interpolation's noise can make it far too light.", "In reality an actinide's 5f bands are much changed by spin–orbit coupling and by correlation, which are left out, so the figures for any edge that is made of them are only a rough guide.", "The remaining notes are on the crystal's structure and ground state.", "Few compounds of Pa have been made, so a missing competing phase is likelier than usual.", "r²SCAN leaves the 4f electron of trivalent Ce at the Fermi level, which can make an insulator a metal. A partly filled 4f shell has several states in r²SCAN, and a calculation can end in one that is up to 0.1 eV per atom above the lowest.", "The ground state's two gaps alone don't show whether spin–orbit coupling has inverted the bands.", "Beside the open 4f shell of trivalent Ce, Eu or Yb, the gap in r²SCAN usually opens at the 4f levels, and was 4 to 8 times too narrow in our tests on five oxides.", "r²SCAN can choose the wrong magnetic order, or give one to a crystal that really has none."], "caution": "Some of these results are doubtful; see the notes after them.", "structure": {"cell": {"a": 5.183, "c": 11.198}, "sites": [["Ce", "2a", 0, 0, 0], ["Pa", "2c", 0, 0.5, 0.25], ["Ti", "2b", 0, 0, 0.5], ["Ti", "2d", 0, 0.5, 0.75], ["O", "8g", 0.1574, 0.2545, 0.4111], ["O", "8g", 0.1761, 0.7584, 0.8287]], "relaxed_in": "r²SCAN", "starting_structure": "a calculated one from the Alexandria database"}, "values": {"electron_mass_mₑ": null, "hole_mass_mₑ": null}, "ground_state": {"method": "r²SCAN", "program": "dft", "energy_above_hull_meV_per_atom": 53, "magnetic_order": "ferromagnetic", "kind_of_order_is_decided_in_this_method": false}, "notes_on_the_results": {"notes": ["Electrons, whose edge lies at the zone-boundary point k = (0.5, 0.5, 0.5): 7.99 mₑ in the ab plane and 64 along c, with a harmonic mean of 11.3. Their density-of-states mass, that of one band with both spins which would hold as many carriers as all their valleys do, is 8.82 mₑ. At the edge's own wavevector, the next band of its spin lies 0.22 eV higher. Among the states within 0.1 eV of the edge, that vertical distance falls to about 0.03 eV. The other spin's edge lies about 0.13 eV higher.", "Holes, whose edge lies at the zone-boundary point k = (0, 0, 1): 21.8 mₑ in the ab plane and 190 along c, with a harmonic mean of 30.8. Their density-of-states mass, that of one band with both spins which would hold as many carriers as all their valleys do, is 10.1 mₑ. At the edge's own wavevector, the next band of its spin lies 3.34 eV lower. Among the states within 0.1 eV of the edge, that vertical distance falls to about 3.10 eV. The other spin's edge lies about 3.19 eV lower.", "With a gap under 0.1 eV the masses are unsure, since a slight error in the levels could close it, or change a light mass greatly.", "The remaining notes are on the crystal's structure and ground state.", "The magnetic order is undecided, since the lowest states are too close to rank with confidence."]}, "run_times": {"this_property": ["r²SCAN single point with band energies, 4 runs (12 atoms, 600 k-points, spin-polarised): from 21 s (bands at 200 k-points) to 64 s (bands at 320 k-points) on 16 vCPUs, summing to 3.0 min.", "BoltzTraP2, band interpolation and Boltzmann transport (12 atoms, 12 bands, 227 irreducible k-points): 6 s on 4 vCPUs (AMD EPYC).", "Together these used 48 vCPU-minutes."]}}